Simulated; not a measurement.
{"formula": "MnHfO3", "space_group": "R-3", "property": "infrared spectrum", "method": {"name": "r²SCAN+U (U = 1.7 eV on Mn), from the harmonic vibrations at Γ and the Born charges, with those charges from Berry phases, and with the electronic permittivity in HSE06", "program": "dft", "known_error": "In our tests of r²SCAN on 200 measured infrared and Raman lines of 41 crystals, half of the frequencies were within 1.6% and nine in ten within 7%, soft ones worst, but no intensity was compared with a measurement; none of those tests was on a magnet."}, "notes": ["In our tests HSE06's electronic permittivity was 5% below the measured one in MnO, and 7 to 25% below PBEsol+U's in four oxides.", "By symmetry, the optical modes are 5Ag + 5Eg, seen in Raman spectra alone; and 4Au + 4Eu, seen in infrared spectra alone.", "Only a few kinds of bond are examined in naming a mode's motion, so it may also stretch others.", "The lines are at their harmonic, transverse frequencies. Stability away from Γ wasn't calculated. Intensities are areas, averaged over directions and for a mole of the formula as it's written. A relative one has the largest as 100, and is null where symmetry forbids the line. Brackets give the direction of the field that is absorbed. Only the main shares of the kinetic energy are given.", "The values leave out spin–orbit coupling.", "The remaining notes are on the crystal's structure and ground state.", "In our tests on oxides of divalent Mn or Ni, the gap in r²SCAN with a U was mostly too narrow, by up to 1.8 eV.", "r²SCAN+U can choose the wrong magnetic order, or give one to a crystal that really has none."], "structure": {"cell": {"a": 5.407, "c": 14.462}, "sites": [["Mn", "6c", 0, 0, 0.1393], ["Hf", "6c", 0, 0, 0.3527], ["O", "18f", 0.0168, 0.308, 0.2539]], "relaxed_in": "r²SCAN+U (U = 1.7 eV on Mn)", "starting_structure": "a calculated one from the Open Quantum Materials Database"}, "values": {"infrared_active_lines": 8, "strongest_line_cm-1": 279, "its_intensity_km_per_mol": 1644, "total_intensity_km_per_mol": 4352, "highest_polar_longitudinal_frequency_cm-1": 677, "lines": [{"frequency_cm-1": 118, "symmetry": "Ag", "relative_intensity": null, "raman_active": true, "kinetic_energy": "Hf 87%"}, {"frequency_cm-1": 168, "symmetry": "Eu (⊥ c)", "relative_intensity": 2, "raman_active": false, "kinetic_energy": "Mn 74%, Hf 23%"}, {"frequency_cm-1": 174, "symmetry": "Eg", "relative_intensity": null, "raman_active": true, "kinetic_energy": "Mn 64%, Hf 32%"}, {"frequency_cm-1": 176, "symmetry": "Ag", "relative_intensity": null, "raman_active": true, "kinetic_energy": "Mn 87%"}, {"frequency_cm-1": 202, "symmetry": "Au (∥ c)", "relative_intensity": 23, "raman_active": false, "kinetic_energy": "Mn 72%, O 22%", "motion": "stretches Mn–O"}, {"frequency_cm-1": 211, "symmetry": "Eg", "relative_intensity": null, "raman_active": true, "kinetic_energy": "Hf 50%, O 35%, Mn 15%"}, {"frequency_cm-1": 254, "symmetry": "Eg", "relative_intensity": null, "raman_active": true, "kinetic_energy": "O 65%, Mn 20%"}, {"frequency_cm-1": 279, "symmetry": "Eu (⊥ c)", "relative_intensity": 100, "raman_active": false, "kinetic_energy": "O 87%", "motion": "stretches Mn–O and Hf–O"}, {"frequency_cm-1": 299, "symmetry": "Au (∥ c)", "relative_intensity": 15, "raman_active": false, "kinetic_energy": "O 68%, Hf 24%"}, {"frequency_cm-1": 337, "symmetry": "Ag", "relative_intensity": null, "raman_active": true, "kinetic_energy": "O 100%"}, {"frequency_cm-1": 396, "symmetry": "Eu (⊥ c)", "relative_intensity": 59, "raman_active": false, "kinetic_energy": "O 97%", "motion": "stretches Hf–O and Mn–O"}, {"frequency_cm-1": 434, "symmetry": "Au (∥ c)", "relative_intensity": 32, "raman_active": false, "kinetic_energy": "O 93%", "motion": "stretches Hf–O and Mn–O"}, {"frequency_cm-1": 446, "symmetry": "Eg", "relative_intensity": null, "raman_active": true, "kinetic_energy": "O 98%", "motion": "stretches Hf–O"}, {"frequency_cm-1": 470, "symmetry": "Ag", "relative_intensity": null, "raman_active": true, "kinetic_energy": "O 99%", "motion": "stretches Hf–O"}, {"frequency_cm-1": 490, "symmetry": "Eu (⊥ c)", "relative_intensity": 33, "raman_active": false, "kinetic_energy": "O 97%", "motion": "stretches Hf–O and Mn–O"}, {"frequency_cm-1": 560, "symmetry": "Eg", "relative_intensity": null, "raman_active": true, "kinetic_energy": "O 98%", "motion": "stretches Hf–O and Mn–O"}, {"frequency_cm-1": 651, "symmetry": "Au (∥ c)", "relative_intensity": 2, "raman_active": false, "kinetic_energy": "O 100%", "motion": "stretches Hf–O"}, {"frequency_cm-1": 656, "symmetry": "Ag", "relative_intensity": null, "raman_active": true, "kinetic_energy": "O 100%", "motion": "stretches Hf–O and Mn–O"}]}, "ground_state": {"method": "r²SCAN+U", "program": "dft", "energy_above_hull_meV_per_atom": 31, "magnetic_order": "antiferromagnetic"}, "notes_on_the_results": {"notes": ["The Born charges, as means over directions and each element's atoms, are 2.54 for Mn, 4.85 for Hf and −2.46 for O. A line's dipole needn't follow from the mean Born charges, since their principal values run from −3.27 to −1.51 for O."]}, "run_times": {"this_property": ["r²SCAN+U finite-difference Γ-point phonons with their ground state (10 atoms, 98 k-points, spin-polarised): 1.8 min on 16 vCPUs (AMD EPYC).", "r²SCAN+U single point with Berry-phase polarisation, 11 runs (10 atoms, 5×5×5 k-mesh, spin-polarised): 22 to 48 s each on 4 vCPUs (AMD EPYC), summing to 7.3 min.", "HSE06 single point (10 atoms, 25 k-points, spin-polarised): 10 s on 16 vCPUs (AMD EPYC).", "HSE06 DFPT permittivity and Born charges with their ground state (10 atoms, 25 k-points, further k-points of its own for the field's response, spin-polarised): 2.8 min on 16 vCPUs (AMD EPYC).", "Together these used 1.8 vCPU-hours."]}}